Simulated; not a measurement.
{"formula": "Li2IrO3", "space_group": "P-1", "property": "refractive index and optical absorption", "method": {"name": "r²SCAN by independent particles, moved to HSE06's gap, without excitons, local fields, phonons or spin–orbit coupling", "program": "dft", "known_error": "In our tests on 54 crystals with direct gaps over 1.2 eV, it missed the refractive index measured below the gap by 3% on average, while Abbe numbers were about a quarter too high, and absorption near the edge was often only half the measured."}, "notes": ["The onsets share the error of HSE06's gap. We have no test on such crystals, and in our tests on nine compounds of Pd, Pt or Ir without moments, none an oxide, fluoride or chloride, HSE06 missed the measured gap by 0.3 eV on average, either way.", "Coordinates of k are in the reciprocal axes of the conventional cell."], "caution": "Some of these results are doubtful; see the notes after them.", "values": {"refractive_index_at_long_wavelengths": 2.61, "electronic_permittivity": 6.98, "refractive_index_at_589_nm": 3.52, "refractive_index_at_589_nm_by_polarisation": {"at 27° from c": 2.31, "at 57° from b": 2.9, "at 30° from a": 5.35}, "birefringence_at_long_wavelengths": 0.963, "birefringence_at_589_nm": 3.035, "abbe_number": null, "onset_of_direct_absorption_at_1_per_μm_eV": 1.63, "onset_above_band_gap_eV": 0.03, "onset_of_direct_absorption_at_10_per_μm_eV": 2.08, "direct_absorption_at_589_nm_per_μm": 13, "efficiency_of_an_ideal_solar_cell_0.5_μm_thick_by_direct_absorption_percent": 28.8}, "structure": {"cell": {"a": 4.952, "b": 4.963, "c": 5.068, "alpha": 81.32, "beta": 71.82, "gamma": 64.43}, "sites": [["Li", "1a", 0, 0, 0], ["Li", "1f", 0.5, 0, 0.5], ["Li", "2i", 0.1515, 0.6838, 0.5028], ["Ir", "2i", 0.3464, 0.346, 0.998], ["O", "2i", 0.0729, 0.3467, 0.7792], ["O", "2i", 0.2692, 0.0051, 0.2212], ["O", "2i", 0.4084, 0.6799, 0.74]], "relaxed_in": "r²SCAN", "starting_structure": "a calculated one from the Open Quantum Materials Database"}, "ground_state": {"method": "r²SCAN", "program": "dft", "energy_above_hull_meV_per_atom": 0, "magnetic_order": "none"}, "notes_on_the_results": {"notes": ["Every transition is moved up by 1.07 eV, which makes the least direct gap 1.62 eV, as in HSE06. The band gap in HSE06 is 1.59 eV, and without phonons nothing is absorbed between the two.", "The transition across r²SCAN's least direct gap, at the zone-boundary point k = (0, 0.5, 0.5), is weak: its Kane energy 2|p|²/m is 0.03 eV, as a mean over polarisations. No transition at that point up to 3.0 eV higher has a mean Kane energy of 1 eV.", "Some polarisation reaches 1 per μm at 1.62 eV, and at 1.82 eV all of them do, a spread of 0.21 eV. The first polarisation lies at 52° from c and the last at 31° from c, 71° apart.", "Up to 9 eV, the mean ε₂, smoothed by 0.1 eV, has 6 peaks, of which the lowest in energy and the most prominent are 7.9 at 2.2 eV, 5.6 at 2.8 eV, 7.5 at 3.7 eV and 9.0 at 7.7 eV.", "Light of 589 nm lies above the direct gap, so the index there is the real part of a complex one, which we haven't tested and which can change fast with the wavelength. The mean index doesn't rise from 656 nm to 486, where it is 3.03 and 2.83, so it has no Abbe number.", "The mean indices, the absorption, its onsets and the efficiency are from n and k averaged over the three principal polarisations, whose permittivities are the eigenvalues of the complex tensor. The electronic permittivity is the mean of those eigenvalues in the static limit, and so needn't be the mean index squared. At 589 nm the three polarisations have indices of 2.32, 2.90 and 5.35, and coefficients 4πk/λ of 2.8, 5.6 and 30 per μm. The onsets that are given for single polarisations are for linear ones, which needn't be these. Where the polarisations differ much, a real film or powder can be far from their mean, depending on its grains' size and orientation.", "Sunlight (AM1.5G) offers 25.7 mA/cm² above the band gap of 1.59 eV, of which a film 500 nm thick on a mirror, with no reflection at its front, absorbs 24.2. With only the radiative loss of a perfect absorber with that gap, a film's efficiency would be 28.8%. That is as uncertain as the absorption near the edge.", "The shift exceeds the gap that it corrects, so the strength of the absorption near the edge is uncertain. If p, d or f levels of Ir form a band edge, spin–orbit coupling mixes them, which can brighten a weak or forbidden transition, though not one that parity forbids, and can shrink the spread between polarisations.", "Spin–orbit coupling, which is left out, narrows the least direct gap by 0.08 eV, and may move the onsets by as much.", "The remaining notes are on the crystal's structure and ground state.", "The crystal's relaxation began in space group C2/m with 12 atoms in the primitive cell, and didn't keep that symmetry.", "In our tests on compounds of Rh, Ir, Pd, Pt or Au with oxygen or a halogen, so narrow a gap in r²SCAN was typically 45 to 65% narrower than HSE06's, which may itself be too wide."]}, "run_times": {"this_property": ["HSE06 single point with band energies (12 atoms, 150 k-points, bands at 8 k-points): 53 s on 16 vCPUs (Intel Xeon).", "HSE06 single point with band energies (12 atoms, 150 k-points, bands at 8 k-points): 2.2 min on 16 vCPUs (Intel Xeon).", "r²SCAN single point with independent-particle optics, 2 runs (12 atoms, 7×7×7 k-mesh): 37 s (1 k-point for the optics, 25 empty bands) and 16 min (38 empty bands, k·p interpolation between the k-points) on 4 vCPUs (Intel Xeon).", "Together these used 1.9 vCPU-hours."]}}